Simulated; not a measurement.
{"formula": "KZrVF7", "space_group": "Pnna", "property": "electronic permittivity and Born charges", "method": {"name": "HSE06 perturbation theory, with the ions held, on the structure from r²SCAN+U (U = 1 eV on V), in its magnetic order", "program": "dft", "known_error": "In our tests of HSE06 on 15 magnetic insulators, beside four in which it gave no value or didn't finish, the electronic permittivity was typically 6% from the measured one, and no crystal's mean error was much over 10%, except in two compounds of Eu, whose values were 20 and 51% too high."}, "notes": ["The indices and the reflectance, at normal incidence, hold well below the gap and above the vibrations, and the polarisability is by Clausius and Mossotti's relation. A single permittivity is a mean over directions, and the single index and the reflectance follow from the mean electronic permittivity. The principal indices are listed lowest first, and the birefringence is their spread.", "Tensors have x along a and y in the plane of a and b, and a Born tensor is that of the atom at its site's listed position, with a row for each direction of the field. An element's sites are numbered in the structure's order.", "The structure's stability wasn't tested in HSE06.", "The remaining notes are on the crystal's structure and ground state.", "In our tests on five chlorides and bromides, the gap in r²SCAN with a U was up to 1.5 eV too narrow. We have tested no fluoride, whose gap may be several eV too narrow.", "r²SCAN+U can choose the wrong magnetic order, or give one to a crystal that really has none."], "caution": "The crystal's structure or ground state is in some doubt; see the notes after the results.", "values": {"electronic_permittivity": 2.27, "refractive_index": 1.51, "principal_refractive_indices": [1.5, 1.505, 1.521], "birefringence": 0.021, "reflectance_below_the_gap": 0.041, "electronic_polarisability_Å3_per_formula_unit": 9.99, "electronic_permittivity_tensor": [[2.31, 0, 0], [0, 2.26, 0], [0, 0, 2.25]], "born_charges_e": [{"site": "K", "mean": 1.24, "tensor": [[1.2, 0.1, 0], [0.04, 1.21, 0], [0, 0, 1.33]]}, {"site": "Zr", "mean": 4.62, "tensor": [[4.84, 0, 0], [0, 4.56, 0.32], [0, -0.1, 4.45]]}, {"site": "V", "mean": 2.16, "tensor": [[2.48, 0, 0], [0, 2.15, 0.15], [0, -0.08, 1.85]]}, {"site": "F1", "mean": -1.14, "tensor": [[-1.87, 0, 0], [0, -0.75, -0.04], [0, -0.01, -0.79]]}, {"site": "F2", "mean": -1.14, "tensor": [[-1.01, 0.01, -0.53], [0.02, -0.71, -0.14], [-0.56, -0.14, -1.71]]}, {"site": "F3", "mean": -1.17, "tensor": [[-0.65, 0.05, -0.03], [0.05, -2.15, 0.22], [-0.04, 0.13, -0.73]]}, {"site": "F4", "mean": -1.12, "tensor": [[-1.67, 0.06, 0.2], [0.04, -0.72, -0.09], [0.1, -0.11, -0.98]]}]}, "structure": {"cell": {"a": 11.156, "b": 7.847, "c": 6.413}, "sites": [["K", "4c", 0.25, 0, 0.2291], ["Zr", "4d", 0.594, 0.25, 0.25], ["V", "4d", 0.9028, 0.25, 0.25], ["F", "4d", 0.4149, 0.25, 0.25], ["F", "8e", 0.0444, 0.1846, 0.446], ["F", "8e", 0.1042, 0.0035, 0.8478], ["F", "8e", 0.251, 0.2049, 0.5689]], "relaxed_in": "r²SCAN+U (U = 1 eV on V)", "starting_structure": "a measured one from the Crystallography Open Database"}, "ground_state": {"method": "r²SCAN+U", "program": "dft", "energy_above_hull_meV_per_atom": 7, "magnetic_order": "ferromagnetic", "kind_of_order_is_decided_in_this_method": false}, "notes_on_the_results": {"notes": ["The remaining notes are on the crystal's structure and ground state.", "The magnetic order is undecided, since the lowest states are too close to rank with confidence."]}, "run_times": {"this_property": ["HSE06 single point (40 atoms, 12 k-points, spin-polarised): 78 s on 16 vCPUs (AMD EPYC).", "HSE06 DFPT permittivity and Born charges with their ground state (40 atoms, 12 k-points, further k-points of its own for the field's response, spin-polarised): 19 min on 32 vCPUs (Intel Xeon).", "Together these used 11 vCPU-hours."]}}